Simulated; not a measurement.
{"formula": "Sc2WMn3", "space_group": "C2/m", "property": "surface energy and work function", "of": {"face": "(2 0 -1)", "termination": "half a plane of W, with Sc at 0.52 Å beneath it as cut"}, "method": {"name": "r²SCAN on a slab", "program": "dft", "known_error": "In our r²SCAN tests on four faces of Fe and Ni, work functions were 0.25 to 1.0 eV too low, and Fe's mean surface energy matched measurement; other magnets' are untested."}, "notes": ["The slab was started in the crystal's magnetic order, and no other was tried at the face.", "The surface stress is rough: in our test on one face of a metal, it went from 0.8 to 1.9 N/m with the mesh and the thickness.", "The moments are sizes, for each element's outermost atoms, however deep those lie. Each is within a sphere whose radius is about 0.4 of its atom's shortest bond, so a change in that bond at the face changes the value by that alone.", "The cut leaves half of one plane on each side, and a face that ends in a whole plane can have very different values.", "The cut breaks 25.2 Sc–Mn (2.95 to 3.09 Å), 12.6 Sc–Sc (3.18 to 3.21 Å), 12.6 Sc–W (3.03 to 3.10 Å) and 12.6 W–Mn (2.57 to 2.64 Å) bonds per nm², for the two new faces together.", "The slab is bare and stoichiometric. A learned potential (PET-OMat) chose its cut and starting positions, from which r²SCAN relaxed it. A reconstruction may have been missed, and no other thickness was tried.", "The values leave out spin–orbit coupling.", "The remaining notes are on the crystal's structure and ground state.", "r²SCAN can give a metal moments that are too large, or that the real one lacks, and can choose the wrong order.", "r²SCAN's large moments on Mn made several metals' volumes over 5% too large in our tests."], "caution": "The crystal's structure or ground state is in some doubt; see the notes after the results.", "structure": {"cell": {"a": 9.075, "b": 5.211, "c": 5.137, "beta": 124.13}, "sites": [["Sc", "4i", 0.3746, 0, 0.6264], ["W", "2a", 0, 0, 0], ["Mn", "2c", 0, 0, 0.5], ["Mn", "4e", 0.25, 0.25, 0]], "relaxed_in": "r²SCAN", "starting_structure": "a calculated one from the Alexandria database", "slab": {"atoms": 36, "thickness_A": 12.7, "surface_cell": {"a": 5.21, "b": 9.13, "gamma": 90.0}}}, "values": {"surface_energy_J_per_m2": 2.16, "work_function_eV": 3.04, "tensile_surface_stress_averaged_over_directions_N_per_m": 0.8, "outer_atoms_move_out_from_slab_middle_A": {"W": -0.41}, "moment_within_spheres_of_topmost_atoms_μB": {"W": 0.27, "Mn": {"least": 2.53, "greatest": 3.63}}, "their_moment_within_spheres_in_the_crystal_μB": {"W": 0.44, "Mn": 3.08}}, "ground_state": {"method": "r²SCAN", "program": "dft", "energy_above_hull_meV_per_atom": 110, "magnetic_order": "antiferromagnetic"}, "notes_on_the_results": {"notes": ["Another cut of this face gives 1.87 J/m², as the mean of its two sides.", "The remaining notes are on the crystal's structure and ground state.", "A non-collinear magnetic order, of which none was calculated, is likely to be lower.", "In its magnetic order, a distortion shifts atoms by up to 0.06 Å, which is averaged out in the structure that is given."]}, "run_times": {"this_property": ["The learned potential PET-OMat, first guess at the structure, which DFT may not use (12 atoms): 11 s on 4 vCPUs (AMD EPYC).", "The learned potential PET-OMat, screening and relaxations of candidate slabs, 3 runs (at most 96 atoms): from 70 s (1 face) to 4.7 min (12 faces) on 16 vCPUs, summing to 7.0 min.", "r²SCAN relaxation in a fixed cell, 6 runs (spin-polarised, cell with vacuum): from 3.0 min (36 atoms, 28 k-points, 7 steps) to 13 min (72 atoms, 16 k-points, 7 steps) on 16 vCPUs (Intel Xeon), summing to 49 min.", "r²SCAN single point, 11 runs (spin-polarised): from 31 s (12 atoms, 1,056 k-points) to 18 min (72 atoms, 36 k-points, cell with vacuum) on 16 vCPUs, summing to 63 min.", "Together these used 32 vCPU-hours.", "These runs were for 6 cuts of its faces together."]}}